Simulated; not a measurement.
{"formula": "C8H20Cl4N2Pb", "space_group": "P2_1/c", "property": "refractive index and optical absorption", "method": {"name": "r²SCAN+rVV10 by independent particles, moved to HSE06's gap, without excitons, local fields, phonons or spin–orbit coupling", "program": "dft", "known_error": "In our tests on 54 crystals with direct gaps over 1.2 eV, it missed the refractive index measured below the gap by 3% on average, while Abbe numbers were about a quarter too high, and absorption near the edge was often only half the measured."}, "notes": ["Local fields would lower the index and the absorption most for light polarised perpendicular to its layers. In our tests on four layered semiconductors, that index less the one within the layers was 0.2 to 0.6 too high, so a large birefringence may be half the real one, and a small one many times too small or of the wrong sign. If p, d or f levels of Pb form a band edge, spin–orbit coupling mixes them, which can shrink the spread between polarisations.", "The onsets share the error of HSE06's gap. In our tests on ten halides of Tl or Pb, HSE06 without spin–orbit coupling missed the measured gap by 0.3 eV on average, either way.", "If this is a halide perovskite, its gap with the coupling is far too narrow: in our tests by 0.5 eV with germanium, and in static cubic cells by 1.1 to 2.1 with tin and 1.5 with lead.", "Coordinates of k are in the reciprocal axes of the conventional cell.", "The remaining notes are on the crystal's structure and ground state.", "Without spin–orbit coupling, the gap in r²SCAN+rVV10 of a halide of Tl or Pb is typically about 10% too narrow.", "With spin–orbit coupling a gap in r²SCAN+rVV10 is usually too narrow, so it needn't be nearer the real one than the gap without."], "caution": "Some of these results are doubtful; see the notes after them.", "structure": {"cell": {"a": 12.918, "b": 7.61, "c": 8.031, "beta": 107.19}, "sites": [["N", "4e", 0.1915, 0.0264, 0.5289], ["H", "4e", 0.1252, 0.5235, 0.059], ["H", "4e", 0.178, 0.0255, 0.3956], ["H", "4e", 0.2014, 0.157, 0.5683], ["H", "4e", 0.2682, 0.7165, 0.0946], ["H", "4e", 0.3298, 0.618, 0.4059], ["H", "4e", 0.3404, 0.1006, 0.8361], ["H", "4e", 0.3945, 0.1088, 0.5394], ["H", "4e", 0.4118, 0.6057, 0.9652], ["H", "4e", 0.481, 0.7075, 0.2789], ["H", "4e", 0.4739, 0.5117, 0.6758], ["Pb", "2a", 0, 0, 0], ["C", "4e", 0.2898, 0.5778, 0.1153], ["C", "4e", 0.3492, 0.5379, 0.307], ["C", "4e", 0.3933, 0.5314, 0.0687], ["C", "4e", 0.4562, 0.57, 0.2614], ["Cl", "4e", 0.0433, 0.6917, 0.2179], ["Cl", "4e", 0.2253, 0.0748, 0.1506]], "relaxed_in": "r²SCAN+rVV10", "starting_structure": "a measured one from the Crystallography Open Database"}, "values": {"refractive_index_at_long_wavelengths": 1.74, "electronic_permittivity": 3.01, "refractive_index_at_589_nm": 1.77, "refractive_index_at_589_nm_by_polarisation": {"nearly perpendicular to the bc plane": 1.75, "along b": 1.78, "at 8° from c": 1.79}, "birefringence_at_long_wavelengths": 0.025, "birefringence_at_589_nm": 0.033, "abbe_number": 27, "onset_of_direct_absorption_at_1_per_μm_eV": 3.89, "onset_above_band_gap_eV": 0.0, "onset_of_direct_absorption_at_10_per_μm_eV": 4.69, "direct_absorption_at_589_nm_per_μm": 0, "efficiency_of_an_ideal_solar_cell_0.5_μm_thick_by_direct_absorption_percent": 0.1}, "ground_state": {"method": "r²SCAN+rVV10", "program": "dft", "energy_above_hull_meV_per_atom": 116, "magnetic_order": "none"}, "notes_on_the_results": {"notes": ["Every transition is moved up by 0.47 eV, which makes the least direct gap 3.89 eV, as in HSE06. That is also its band gap.", "The transition across r²SCAN+rVV10's least direct gap, at the zone-boundary point k = (0.5, 0, 0), is allowed: its Kane energy 2|p|²/m is 2.34 eV, as a mean over polarisations.", "Some polarisation reaches 1 per μm at 3.89 eV, and at 4.83 eV all of them do, a spread of 0.94 eV. The first polarisation lies along b and the last nearly perpendicular to the bc plane, 90° apart.", "Up to 11 eV, the mean ε₂, smoothed, has peaks of 1.0 at 4.8 eV, 2.7 at 6.0 eV and 2.3 at 6.9 eV.", "Spin–orbit coupling, which is left out, narrows the least direct gap by 0.84 eV, and may move the onsets by as much. A solar cell's efficiency could be far from this one."]}, "run_times": {"this_property": ["HSE06 single point with band energies (70 atoms, 12 k-points, bands at 3 k-points): 35 s on 32 vCPUs (AMD EPYC).", "r²SCAN+rVV10 single point with independent-particle optics, 2 runs (70 atoms, 24 k-points): 31 s (1 k-point for the optics, 100 empty bands) and 16 min (177 empty bands) on 16 vCPUs (AMD EPYC).", "Together these used 4.6 vCPU-hours."]}}